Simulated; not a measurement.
{"formula": "CdTeO3", "space_group": "Pnma", "property": "the band gap in LAK, TASK, mTASK or HLE17, semilocal stand-ins for a hybrid", "method": {"name": "a meta-GGA made for gaps, starting from the crystal as relaxed in r²SCAN", "program": "VASP 6.6.1", "settings": {"functional": "TASK"}, "run_in": "TASK", "in_general": "Each meta-GGA is self-consistent on the ground state's structure and magnetic order, without spin–orbit coupling. Against measured gaps, our mean signed errors for s–p semiconductors and for insulators over 4.5 eV were: TASK +0.1 and −0.5 eV, mTASK +0.4 and +0.5, LAK −0.2 and −2.4, HLE17 −0.3 and −1.7, and r²SCAN −0.6 and −2.5. All were low for oxides with empty d shells, and TASK averaged −0.7 in oxides and fluorides. VASP gives the levels, and our own scripts find the band edges. Any check in GPAW calls Libxc through a wrapper of our own for LAK and HLE17, and makes some of its PAW files afresh."}, "values": {"band_gap_in_TASK_in_eV": 3.84, "excess_of_the_least_direct_gap_over_the_band_gap_in_TASK_in_eV": 0.06}, "structure": {"cell": {"a": 7.493, "b": 14.566, "c": 11.082}, "sites": [["Cd", "8d", 0.0346, 0.0008, 0.2331], ["Cd", "8d", 0.216, 0.1327, 0.9781], ["Te", "4c", 0.1935, 0.25, 0.2311], ["Te", "4c", 0.4218, 0.25, 0.7304], ["Te", "8d", 0.1947, 0.085, 0.5008], ["O", "4c", 0.1543, 0.25, 0.8522], ["O", "4c", 0.3479, 0.25, 0.0971], ["O", "8d", 0.0195, 0.6501, 0.3327], ["O", "8d", 0.0569, 0.1519, 0.1712], ["O", "8d", 0.083, 0.5965, 0.0772], ["O", "8d", 0.1358, 0.5207, 0.5915], ["O", "8d", 0.2338, 0.5085, 0.8685]], "relaxed_in": "r²SCAN", "starting_structure": "a measured one from the Crystallography Open Database"}, "notes_on_the_results": {"notes": ["Band gap in TASK, by VASP, on the structure that r²SCAN gave: 3.84 eV, indirect, from Γ to the zone-boundary point k = (0, 0.5, 0.5). The least direct gap is 3.90 eV, at the zone-boundary point k = (0, 0.5, 0.5). Here k is in the reciprocal axes of the conventional cell.", "Band gap in r²SCAN itself, by our DFT code in the ground state: 3.07 eV, indirect, from Γ to a point near k = (0.29, 0, 0)."]}, "run_times": {"this_calculation": ["VASP, TASK ground state and band-edge search (80 atoms, 12 k-points): 1.9 h on 60 vCPUs (AMD EPYC)."]}}